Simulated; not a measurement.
{"formula": "LiCo5S8", "space_group": "F-43m", "property": "magnetic moments under pressure", "method": {"name": "r²SCAN, from cells of slightly less and more volume with the shape and atoms relaxed, at 0 K", "program": "dft", "known_error": "In our tests of r²SCAN on three strongly magnetic metals, the net moment's fall with pressure was within 12% of the measured one in two of them, but three times too small in YFe₂, and in 29 crystals whose d ln m/d ln V was 1 or more, another meta-GGA found no magnetic order in half, and typically differed by a factor of two in the rest."}, "notes": ["The remaining notes are on the crystal's structure and ground state.", "Without a U, r²SCAN can turn an insulating sulfide or selenide with moments into a metal, as r²SCAN did GaV₄S₈ in our tests, though most such metals had no gap in HSE06 either.", "r²SCAN can give a metal moments that are too large, or that the real one lacks, and can choose the wrong order."], "caution": "The crystal's structure or ground state is in some doubt; see the notes after the results.", "structure": {"cell": {"a": 9.505}, "sites": [["Li", "4a", 0, 0, 0], ["Co", "4c", 0.25, 0.25, 0.25], ["Co", "16e", 0.627, 0.627, 0.627], ["S", "16e", 0.3861, 0.3861, 0.3861], ["S", "16e", 0.8597, 0.8597, 0.8597]], "relaxed_in": "r²SCAN", "starting_structure": "a calculated one from the Alexandria database"}, "values": {"log_moment_slope_with_log_volume": 1.32, "hydrostatic_bulk_modulus_GPa": 97.9}, "ground_state": {"method": "r²SCAN", "program": "dft", "energy_above_hull_meV_per_atom": 25, "magnetic_order": "ferromagnetic"}, "notes_on_the_results": {"notes": ["With 2% less and more volume (steps of 0.02 in ln V), and the shape and atoms relaxed, in the same magnetic order, the pressure changes by +2.04 and −1.88 GPa, which is a bulk modulus of 97.9 GPa.", "The integral of the spin density's size, which is 0.19 μB per atom, changes by −2.68% when squeezed and by +2.59% when stretched, so d ln m/d ln V is 1.32. The net moment doesn't change.", "The remaining notes are on the crystal's structure and ground state.", "The Co ions lie on a symmetry axis and, by a rough count from the net moment, may have their d level partly filled. Uniform strains that split it led to no clearly lower state, but no run started from a Jahn–Teller distortion that alternates from ion to ion. So r²SCAN could have missed a gap that needs such a distortion, or an order of the orbitals or charges.", "The ground state's Fermi level lies about 0.3 eV below a gap of about 0.4 eV, with 1 hole between them for every 14 atoms."]}, "run_times": {"this_property": ["r²SCAN relaxation in a fixed cell, 3 runs (14 atoms, 432 k-points, spin-polarised): from 24 s (3 steps) to 29 s (4 steps) on 16 vCPUs (Intel Xeon), summing to 81 s."]}}